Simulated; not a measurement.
{"formula": "Ta2WGa2", "space_group": "P4/mbm", "property": "orbital make-up of the electronic states", "method": {"name": "r²SCAN, with Löwdin's projections of the states", "program": "our DFT code", "known_error": "In our tests on 61 crystals, our DFT code and VASP agreed within 0.05 eV on a centre and 1 point on a share nine times in ten, but another choice of orbitals often changes a share by 10 to 60% of itself, and typically moves a centre by 0.1 eV, or by 0.3 for an early metal's d and 0.7 for a metal's p."}, "notes": ["Our DFT code projects the states on free atoms' orbitals, made orthogonal by Löwdin's method, and our own script averages over energy, so counts and shares are approximate.", "A shell's centre is the mean energy of the middle 80% of its filled states, over all its element's atoms, and its marks are the means around their 10% and 90% points. Its count includes its share of the bonds, so a formally empty shell has one too.", "Energies are from the Fermi level, and states are counted down to −17 eV. A shell may have gaps between its marks, so its centre is a mean and needn't be a level. Weight in a distant band can pull a mark far out, and the centre too.", "Densities of states are of both spins, and are converged to about 5%, except beside narrow peaks and in dips. Those at the Fermi level are averaged over about 0.1 eV, so beside a steep edge they take in its tail.", "The rest of the states lies in shells that aren't named, such as most elements' outer s, or in no orbital, as between the atoms. Most metals' empty p shells aren't projected on, so their neighbours' counts and shares take in part of that weight.", "These states are calculated without spin–orbit coupling, which would split Ta 5d and W 5d."], "structure": {"cell": {"a": 6.723, "c": 3.517}, "sites": [["Ta", "4g", 0.1747, 0.6747, 0], ["W", "2b", 0, 0, 0.5], ["Ga", "4h", 0.3726, 0.8726, 0.5]], "relaxed_in": "r²SCAN", "starting_structure": "a calculated one from the Alexandria database"}, "values": {"filled_shells": {"Ta 5d": {"electrons_per_atom": 4.1, "centre_eV": -2.83, "lower_mark_eV": -6.5, "upper_mark_eV": -1.1}, "W 5d": {"electrons_per_atom": 5.0, "centre_eV": -2.49, "lower_mark_eV": -5.2, "upper_mark_eV": -0.9}, "Ga 4s": {"electrons_per_atom": 1.0, "centre_eV": -8.12, "lower_mark_eV": -10.5, "upper_mark_eV": -4.3}, "Ga 4p": {"electrons_per_atom": 2.4, "centre_eV": -3.94, "lower_mark_eV": -7.9, "upper_mark_eV": -1.9}}, "states_at_the_fermi_level_per_eV_per_atom": 0.27, "mean_states_per_eV_per_atom_in_ranges_from_the_fermi_level": {"−1.5 to 0 eV": 0.35, "−0.3 to 0 eV": 0.25, "0 to 0.3 eV": 0.33, "0 to 1.5 eV": 0.55}, "shares_at_the_fermi_level_percent": {"Ta 5d": 52, "W 5d": 34, "Ga 4p": 10, "Ga 4s": 1, "the rest": 3}, "states_at_the_fermi_level_per_eV_per_atom_of_its_element": {"Ta 5d": 0.35, "W 5d": 0.46, "Ga 4s": 0.004, "Ga 4p": 0.067}}, "ground_state": {"method": "r²SCAN", "program": "our DFT code", "energy_above_hull_meV_per_atom": 42, "magnetic_order": "none"}, "notes_on_the_results": {"notes": ["Within 1.5 eV of the Fermi level the density of states, per eV and atom and averaged over about 0.1 eV, is highest (0.84) at +1.25 eV. Within 1.5 eV of the Fermi level it is lowest (0.23) at −0.10 eV."]}, "run_times": {"this_property": ["Our DFT code, r²SCAN single point with density of states (10 atoms, 360 k-points, 1,900-point k-mesh for the density of states): 19 s on 16 vCPUs (AMD EPYC)."]}}